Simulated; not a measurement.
{"formula": "Ti2MoZn", "space_group": "Fm-3m", "property": "optical response and colour of a metal", "method": {"name": "r²SCAN", "program": "dft", "known_error": "In our tests on 21 metals, its reflectance near 633 nm missed the measured one by 4 percentage points in the median, but by 19 to 28 in copper, TiN and AuAl₂, and in an earlier test by 38 in VN."}, "notes": ["The spectrum is that of independent particles, without local fields or spin–orbit coupling. The free electrons' damping isn't calculated, but taken as 0.1 eV. The transitions between bands are smeared by 0.1 eV, and their lifetimes, which would smooth peaks and dips, are left out.", "A reflectance is a flat surface's at normal incidence, and the colour is that of its mirror reflection in daylight. They and ε are means over polarisations. The film is free-standing and has that mean ε, and the sunlight is AM1.5G. The sphere is far smaller than the wavelength, and a value for a range is a mean over photon energy. The dip is the lowest clear local minimum from 390 to 750 nm, and its place is only rough.", "The lowest plasmon is taken as the first energy at which ε₁ rises through zero with an ε₂ under 2, or under 5 if that zero is sharp. The strongest peak of energy loss can lie far higher. Over 8 eV ε₁ often grazes zero, so the plasmon can be many eV wide, and another zero could have counted. Its energy hasn't been tested against measurement."], "structure": {"cell": {"a": 6.28}, "sites": [["Ti", "8c", 0.25, 0.25, 0.25], ["Mo", "4a", 0, 0, 0], ["Zn", "4b", 0.5, 0.5, 0.5]], "relaxed_in": "r²SCAN", "starting_structure": "a calculated one from the Open Quantum Materials Database"}, "values": {"unscreened_plasma_energy_of_free_electrons_eV": 4.3, "lowest_plasmon_eV": 9.57, "interband_onset_eV": null, "reflectance_percent": {"450 nm": 56, "550 nm": 53, "633 nm": 63, "650 nm": 65}, "permittivity_at_633_nm": {"ε1": -7.7, "ε2": 22}, "dip_in_reflectance": {"wavelength_nm": 570, "reflectance_percent": 52}, "interband_ε2": {"0.5 eV": 33, "0.75 eV": 24, "1 eV": 40, "1.25 eV": 59, "1.5 eV": 46, "2 eV": 20, "3 eV": 23, "5 eV": 8.5}, "plasmonic_quality_−ε1/ε2_at_633_nm": 0.35, "colour_CIELAB": {"L*": 79, "a*": 4, "b*": -1, "C*": 5}, "sunlight_absorbed_by_an_opaque_piece_percent": 38, "daylight_through_a_10_nm_film_percent": 21, "absorption_of_a_small_sphere_in_water_um2_per_um3": {"400 to 700 nm": 11, "700 to 1350 nm": 2.8}, "mean_interband_ε2_from_800_to_2500_nm": 40}, "ground_state": {"method": "r²SCAN", "program": "dft", "energy_above_hull_meV_per_atom": 37, "magnetic_order": "none"}, "notes_on_the_results": {"notes": ["The mean ε₁ first rises through zero at 0.66 eV, but with an ε₂ of 32 that is too damped to count as a plasmon. The lowest zero that is sharp, or has little loss, is the plasmon at 9.57 eV.", "Up to 8 eV, the mean ε₂ of the transitions between bands has local peaks of 59 at 1.3 eV, 26 at 2.8 eV and 5.6 at 6.5 eV. It is already over 1 at 0.3 eV, the lowest energy that is looked at, so no onset is given. A clear window, in which it stays under 1 just above the plasmon, is looked for only where the plasmon lies under 5 eV.", "Between 0.5 and 5 eV, a small sphere of it in water absorbs with its most prominent peak at 2.10 eV, where its cross-section for each volume is 12 μm² per μm³ and ε is −1.2 + 19i. By 5 eV that cross-section has risen further, to 61. The sphere's plasmon needs ε₁ near −3.5 and a small ε₂.", "The remaining notes are on the crystal's structure and ground state.", "The crystal lies 37 meV per atom above another structure of this formula, one from OQMD in space group P4/mmm."]}, "run_times": {"this_property": ["r²SCAN single point with independent-particle optics (4 atoms, 1,024 k-points, 61 bands, k·p interpolation between the k-points): 25 s on 4 vCPUs (AMD EPYC)."]}}